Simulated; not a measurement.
{"formula": "K2NaErBr6", "space_group": "P2_1/c", "property": "Bader charges", "method": {"name": "r²SCAN+rVV10, with Bader's analysis of the density", "program": "our DFT code", "known_error": "In our tests on ten compounds of lanthanides with 4f in the core, our DFT code's charge on the lanthanide was 0.03 to 0.08 e higher than VASP's, and no other element's differed by more."}, "notes": ["A Bader charge is not an oxidation state: in a salt it's usually smaller, and in an alloy it also counts how the atoms share the space.", "Our own script averages the atoms' charges, and gives any maximum of the density on a bond between two like atoms of a non-metal or metalloid to those atoms.", "The remaining notes are on the crystal's structure and ground state.", "Er is calculated as trivalent, with its 4f electrons held in the core, so their moment and levels are left out. Its PAW file is pslibrary's, regenerated with an added f projector that was set by agreement with VASP.", "The gap in r²SCAN+rVV10 is usually too narrow, but the 4f levels that are left out, above all Pr's and Tb's, can really lie inside a wide gap, and make the real one narrower still."], "structure": {"cell": {"a": 7.385, "b": 7.944, "c": 12.977, "beta": 123.92}, "sites": [["K", "4e", 0.2171, 0.0862, 0.7495], ["Na", "2a", 0, 0, 0], ["Er", "2d", 0.5, 0, 0.5], ["Br", "4e", 0.1408, 0.1843, 0.448], ["Br", "4e", 0.2698, 0.7025, 0.4472], ["Br", "4e", 0.3638, 0.0252, 0.2553]], "relaxed_in": "r²SCAN+rVV10", "starting_structure": "a calculated one from the Alexandria database"}, "values": {"mean_charges_e": {"K": 0.86, "Na": 0.88, "Er": 2.04, "Br": -0.77}, "mean_basin_volumes_Å3": {"K": 21.8, "Na": 9.4, "Er": 15.0, "Br": 41.3}}, "ground_state": {"method": "r²SCAN+rVV10", "program": "our DFT code", "energy_above_hull_meV_per_atom": 0, "magnetic_order_without_4f_moments": "none"}, "run_times": {"this_property": ["Our DFT code, r²SCAN+rVV10 single point with Bader charges (20 atoms, 72 k-points): 29 s on 16 vCPUs (Intel Xeon)."]}}